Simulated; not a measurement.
{"formula": "Ti2Mn2C3", "space_group": "C2/m", "property": "relaxed structure and formation energy", "method": {"name": "r²SCAN", "program": "dft", "known_error": "On magnetic metals in our tests, it missed measured formation enthalpies by 0.08 eV per atom and volumes by 2% on average. Its competing phases and elements may have used any of our builds. Put on one zero, their energies agreed within 0.13 meV per atom in nine of ten, but about one magnetic run in fifty ended in another state."}, "notes": ["A learned potential took the relaxation's first steps, and DFT finished it. No distortion of lower symmetry was looked for, except any that an order of spins or orbitals brings, so the crystal may be unstable against one.", "The hull is built from a list of measured and predicted phases of these elements, in the same method. Most of those were relaxed by a learned potential and then loosely by DFT, which in a few left the potential's cell as it was.", "In our tests the cohesive energies of 22 transition metals missed by 0.4 eV per atom on average, and a compound carries its elements' errors in proportion.", "A label such as C1 counts that element's sites, in the structure's order.", "r²SCAN can give a metal moments that are too large, or that the real one lacks, and can choose the wrong order."], "caution": "Some of these results are doubtful; see the notes after them.", "values": {"formation_energy_eV_per_atom": -0.539, "energy_above_hull_meV_per_atom": 54, "cohesive_energy_eV_per_atom": 6.06, "band_gap_eV": 0.0, "states_at_fermi_level_per_eV_per_atom": 0.08, "unenhanced_sommerfeld_coefficient_mJ_per_K2_per_mol_of_atoms": 0.18, "density_g_per_cm3": 5.42, "volume_Å3_per_atom": 10.57, "magnetic_order": "antiferromagnetic", "kind_of_order_is_decided_in_this_method": true, "net_moment_μB_per_formula_unit": 0.0, "dimensions_of_bonding": 3, "is_polar": false, "nearest_neighbours_Å": {"Mn–C": 1.99, "Ti–C": 2.09}, "neighbours": {"Ti": "5 C (1 at 2.09, 2 at 2.14 and 2 at 2.16 Å), 7 Mn at 2.86 to 3.03 Å and 5 Ti (2 at 3.00, 2 at 3.01 and 1 at 3.05 Å)", "Mn": "4 C (1 at 1.99, 1 at 2.00 and 2 at 2.02 Å), 4 Mn (2 at 2.81 and 2 at 3.00 Å) and 7 Ti at 2.86 to 3.03 Å", "C1": "2 Mn at 1.99 Å and 4 Ti at 2.14 Å", "C2": "3 Mn (1 at 2.00 and 2 at 2.02 Å) and 3 Ti (1 at 2.09 and 2 at 2.16 Å)"}, "lowest_mixture_of_other_formulas": [{"formula": "TiC", "space_group": "Fm-3m", "share_of_atoms": 0.571, "formation_energy_eV_per_atom": -0.98, "structure_is_from": "the Materials Project"}, {"formula": "Mn2C", "space_group": "Pnnm", "share_of_atoms": 0.429, "formation_energy_eV_per_atom": -0.077, "structure_is_by_analogy": true}], "energy_above_that_mixture_meV_per_atom": 54}, "structure": {"cell": {"a": 10.034, "b": 3.005, "c": 5.054, "beta": 103.86}, "sites": [["Ti", "4i", 0.3787, 0, 0.1326], ["Mn", "4i", 0.1377, 0, 0.3551], ["C", "2a", 0, 0, 0], ["C", "4i", 0.2476, 0, 0.7423]], "relaxed_in": "r²SCAN", "before_relaxation": {"source": "a calculated one from the Alexandria database", "space_group": "C2/m", "cell": {"a": 10.141, "b": 2.957, "c": 5.12, "beta": 110.25}, "sites": [["Ti", "4i", 0.3876, 0, 0.1527], ["Mn", "4i", 0.158, 0, 0.3352], ["C", "2a", 0, 0, 0], ["C", "4i", 0.237, 0, 0.7387]]}}, "notes_on_the_results": {"notes": ["The states at the Fermi level are averaged over about 0.1 eV. Its bands overlap so little that this average may be what gives it most of them, so they and the Sommerfeld coefficient are only rough.", "Through its 5 C, Ti shares edges with 5 Ti and 3 Mn, and corners with 2 Ti (Ti–C–Ti 180°) and 7 Mn. Through its 4 C, Mn shares edges with 3 Ti and 2 Mn, and corners with 7 Ti and 3 Mn (Mn–C–Mn 96 to 180°).", "The formation energy is relative to ω-Ti (lower in r²SCAN than its usual form), antiferromagnetic δ-Mn (lower in r²SCAN than its usual form) and graphite.", "Another structure of this formula, one from Alexandria in space group C2/m too, with much the same sites, lies 21 meV per atom above the crystal.", "In its magnetic order, a distortion strains the crystal by up to 0.6% and shifts atoms by up to 0.04 Å, which is averaged out in the structure that is given.", "It has no gap, as the valence and conduction bands overlap, by at least 0.12 eV."]}, "run_times": {"relaxation_and_ground_state": ["The learned potential PET-OMat, first guess at the structure, which DFT may not use (7 atoms): 10 s on 4 vCPUs (AMD EPYC).", "r²SCAN single point, 2 runs (7 atoms): 9 s (135 k-points, spin-polarised) and 10 s (640 k-points, light settings) on 4 vCPUs (AMD EPYC).", "r²SCAN single point, 23 runs (spin-polarised): from 8 s (7 atoms, 540 k-points, light settings) to 28 s (14 atoms, 630 k-points) on 16 vCPUs (AMD EPYC), summing to 5.3 min.", "r²SCAN relaxation, 5 runs: from 11 s (14 atoms, 240 k-points, spin-polarised, 7 steps) to 53 s (14 atoms, 252 k-points, spin-polarised, 10 steps) on 16 vCPUs (AMD EPYC), summing to 2.1 min.", "r²SCAN single point with band energies, 3 runs (14 atoms, 630 k-points, spin-polarised): from 36 s (bands at 60 k-points) to 56 s (bands at 817 k-points) on 16 vCPUs (AMD EPYC), summing to 2.2 min.", "Together these used 2.6 vCPU-hours."]}}